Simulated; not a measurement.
{"formula": "Rb2HgF6", "space_group": "Fm-3m", "property": "effective masses", "method": {"name": "r²SCAN without spin–orbit coupling or phonons, as the bare bands' conductivity masses, averaged over each edge's carriers at 300 K", "program": "The DFT code and BoltzTraP2 26.3.1"}, "notes": ["The distance to the next band is the least at one k-point, among the states within 0.1 eV of the edge.", "The masses are averaged over magnetic domains.", "Spin–orbit coupling on its heavy atoms can change the masses markedly.", "The moments are held in their order, which a real crystal may have lost at 300 K. Another order, even of nearly the same energy, can halve or double a heavy mass.", "The remaining notes are on the crystal's structure and ground state.", "r²SCAN can choose the wrong magnetic order, or give one to a crystal that really has none."], "caution": "Some of these results are doubtful; see the notes after them.", "structure": {"cell": {"a": 8.693}, "sites": [["Rb", "8c", 0.25, 0.25, 0.25], ["Hg", "4a", 0, 0, 0], ["F", "24e", 0.2384, 0, 0]], "relaxed_in": "r²SCAN", "starting_structure": "a calculated one, made by putting other elements into a structure from the Materials Project or the Crystallography Open Database and relaxing it with the learned potential PET-OMat"}, "values": {"electron_mass_mₑ": 3.6, "electron_density_of_states_mass_mₑ": 3.9, "effective_density_of_conduction_states_at_300_K_per_cm3": 1.9e+20, "distance_to_the_next_conduction_band_of_its_spin_eV": 0.13, "hole_mass_mₑ": 7.1, "hole_density_of_states_mass_mₑ": 7.7, "effective_density_of_valence_states_at_300_K_per_cm3": 5.3e+20, "distance_to_the_next_valence_band_of_its_spin_eV": 0.02}, "ground_state": {"method": "r²SCAN", "program": "dft", "energy_above_hull_meV_per_atom": 22, "magnetic_order": "antiferromagnetic"}, "notes_on_the_results": {"notes": ["The gap of these bands, 1.08 eV, is well under HSE06's, 2.42, so their edges may be other states than the real ones, or have other shapes.", "The magnetic cell is twice as large as the crystal's primitive cell. That folds the bands, so the next band can be the same one, brought from another wavevector.", "The remaining notes are on the crystal's structure and ground state.", "The crystal lies 22 meV per atom above another structure of this formula, one from OQMD in space group P-3m1.", "At its size, the gap in r²SCAN is typically 20 to 40% too narrow, by our tests, and can be under half the real one."], "on_the_method": {"known_error": "We have no test on magnets or on bands as narrow as its electrons' and holes', whose masses depend strongly on the functional, and whose real carriers often hop as small polarons."}}, "run_times": {"this_property": ["r²SCAN single point with band energies, 5 runs (18 atoms, 108 k-points, spin-polarised): from 10 s (bands at 7 k-points) to 41 s (bands at 320 k-points) on 16 vCPUs (AMD EPYC), summing to 2.0 min.", "BoltzTraP2, band interpolation and Boltzmann transport (18 atoms, 8 bands, 129 irreducible k-points): 4 s on 4 vCPUs (Intel Xeon).", "Together these used 33 vCPU-minutes."]}}